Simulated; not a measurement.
{"property": "core-level binding energies and their shifts (XPS)", "surface": "bare β-Si₃N₄(0001)", "species": "C4F6 (hexafluorobutadiene), after a reaction on the surface. It is split into C2F3 (bonded to the surface's N and Si), C2F2 (bonded to the surface's N and Si) and F (bonded to the surface's Si). Within the adsorbate 1 C–C and 1 C–F bonds opened.", "structure_from": "r²SCAN+rVV10 in our DFT code relaxed it, after a search with a learned potential. That search was for the whole adsorbate and met this product on the way, so other products may lie lower, and the barrier to it wasn't calculated. In that functional it lies at -7.96 eV from the clean slab and the free adsorbate.", "series": ["Core levels of the products of the adsorption of the fluorocarbons on bare β-Si₃N₄(0001), changing the carbon frame", "Core levels of the products of the adsorption of C4F6 on β-Si₃N₄(0001), changing how the surface is ended"], "slab": "The slab was cut from the bulk crystal, with five atomic planes. Its lowest layers are held at the bulk's places, and their cut bonds are capped with H. Its top was annealed with the learned potential PET-MAD-S 1.6, and r²SCAN+rVV10 then chose among several forms. Here its cell has 45 Si, 60 N, 18 H, 6 F and 4 C in all, on 1.50 nm², which makes 0.67 of the added species per nm². This is the cleaved face, whose threefold Si and twofold N atoms have states in the gap. The crystal's own narrow channels run straight through the slab, to its held back. The clean face is metastable, as a rearranged form of a slab of 123 atoms lies about 1.5 eV lower in r²SCAN+rVV10.", "definition": "A binding energy is the energy that takes one electron out of that atom's core shell, with the other electrons relaxed and the nuclei held, as in the main line of an X-ray photoelectron spectrum (XPS). It counts from the clean face's vacuum level, with the substrate's own lines held where they are on the clean face, as spectra are aligned in practice. A measured spectrum counts from the sample's Fermi level, and so lies several eV lower, so it's the distances between the lines here, the substrate's included, that compare with one. A shift is this line less the other, so that a positive one is a higher binding energy. Its initial-state part is the change in the depth of the shell's Kohn–Sham level without a hole, and its final-state part is the rest, which is negative where the hole is better screened. Satellites, multiplets and vibrations are left out.", "method": "Plane-wave PAW DFT in VASP 6.6.1, in r²SCAN, HSE06 and PBEsol, all on that one structure, with a cutoff of 450 eV, real-space projectors, Gaussian smearing of 0.05 eV, the Γ point, and the Coulomb kernel cut off across the vacuum. The PAW files are Si_GW, N_GW, H, F and C. Each energy is the difference of two self-consistent total energies, with and without the hole (ΔSCF). The hole is spherical and has no spin, and the rest of the core is frozen. The runs have no spin. The electron leaves the slab. Our own classical correction turns the thin slab, with a hole in every cell, into a thick solid with one hole. It treats the hole as a charge in a layered dielectric (after Komsa and Pasquarello, Phys. Rev. Lett. 110, 095505, 2013), whose permittivity is the slab's own answer to a field in r²SCAN. With a hole the bands' fillings are held, with few or no empty bands, so VASP's warnings of too few bands and of their order are expected. The energy is minimised until a step gains under 3 meV, or for at most 16 steps (twice, if those still gain over 30), in PBEsol from the ground state's orbitals, and then in each other functional from the last one's. That aims at the state which grows out of the ground state, though where the hole pulls an empty level down, electrons can drift into it. Charges are Bader's, from critic2, and count the hole's own. They're only a rough guide to a shift, since a hole makes its atom's basin swell, and the border between two atoms of one element moves easily. So a species' gain of Bader electrons overstates what the hole draws from the slab, most of all where its atom is bonded to the surface. A bond here is a distance within about 0.4 Å of the sum of two covalent radii.", "scale": "The calculation gives only differences, so each functional is made to match one measured line of each element, which no shift depends on: F 1s at 694.31 eV in HF gas (as given by Beach, 1985); C 1s at 290.84 eV in CH4 gas (as given by Wang and Chong, 2025); Si 2p3/2 at 107.1 eV in SiH4 gas (our estimate from the 107.3 eV that Ozaki et al., 2016 give for Si 2p, which we take for the doublet's centre); N 1s at 405.52 eV in NH3 gas (as given by Jana and Herbert, 2023).", "known_errors": "Our lab check was on OH, water and small molecules on oxides, half of them on TiO₂. r²SCAN missed 14 measured shifts between two lines of one element in one sample by 0.30 eV on average, or 11% of their mean size (HSE06 by 0.31 eV and PBEsol by 0.29 eV), and by 1.1 at most, and had the right sign in 14 of the 14 of 0.2 eV or more. It missed 4 distances between lines of unlike elements by 0.34 eV on average, or 0.16% (HSE06 by 0.26 eV and PBEsol by 0.53 eV), and by 0.5 at most. That met our own marks. It had no case like this one, with such a species on this sort of substrate, so these values' errors may be larger. On the molecules by which we chose the PAW files, r²SCAN's shifts differed on average from those of all-electron PySCF, whose whole core relaxes, by 0.03 eV for F (3%; 8 molecules; 0.01 eV in the final-state part alone), 0.05 eV for C (1%; 10 molecules; 0.03 eV in the final-state part alone), 0.18 eV for Si (7%; 6 molecules; 0.11 eV in the final-state part alone) and 0.04 eV for N (1%; 8 molecules; 0.02 eV in the final-state part alone). In tests on a few insulators and semiconductors, a line moved by 0.03 eV on average and 0.16 at most with the holes twice as far apart, at the same coverage (21 holes, in PBEsol); by 0.03 eV on average and 0.10 at most with a thicker slab (9 holes, in PBEsol); by 0.01 eV on average and 0.08 at most with a finer k-mesh (15 holes, in PBEsol); by 0.03 eV on average and 0.13 at most with a cutoff of 600 eV and exact projectors (9 holes, in r²SCAN). Between our thin slabs of one compound, the distance of the substrate's own lines from each other varies by up to about 0.4 eV (0.7 in SrTiO₃). No shift of a surface species from a free molecule was checked against measurements, and such a one also has the error of the face's vacuum level. The lines are for this coverage, and include the field of the species in the other cells. In three PBEsol tests outside metals, a quarter of the coverage moved a line by 0.14 to 0.37 eV, or 14 to 27% of the species' change to the vacuum level. A line also depends on its structure: bonds 0.02 Å shorter moved one molecule's Hf 4f by 0.22 eV.", "substrate": {"about": "Its own lines are of a hole on one atom near the clean slab's middle, which is only 3 Å under its outermost atoms, moved by their initial-state shifts to the mean of that element's atoms there.", "binding_energy_eV": {"Si 2p3/2": {"r²SCAN": 106.81, "HSE06": 106.81, "PBEsol": 106.73}, "N 1s": {"r²SCAN": 402.64, "HSE06": 402.66, "PBEsol": 402.81}}, "standard_deviation_of_those_atoms'_levels_in_r²SCAN_eV": {"Si": 0.15, "N": 0.25}, "electronic_permittivity_in_the_slab's_middle_in_r²SCAN": 4.2, "change_of_the_vacuum_level_from_the_clean_face's_in_r²SCAN_eV": 0.44}, "lines": [{"line": "F 1s", "atom": "F1", "which_is": "F, bonded to Si of the surface", "atoms_like_it_with_itself": 1, "bond_lengths_ang": {"surface Si": [1.57]}, "height_over_the_clean_face's_outermost_heavy_atom_ang": 1.1, "binding_energy_eV": {"r²SCAN": 691.53, "HSE06": 691.42, "PBEsol": 691.52}, "shifts": [{"from": "free C4F6's F bonded to C (the mean of 4 such atoms, at 694.78 eV in r²SCAN)", "eV": {"r²SCAN": -3.25, "HSE06": -3.41, "PBEsol": -3.23}, "initial-state_part_in_r²SCAN_eV": -2.03, "final-state_part_in_r²SCAN_eV": -1.22}], "in_r²SCAN": {"bader_charge_without_and_with_the_hole_e": [-0.83, -0.02], "species'_gain_of_bader_electrons_with_the_hole": 0.14, "correction_for_the_hole's_images_already_included_eV": 1.99}}, {"line": "C 1s", "atom": "C2", "which_is": "C in C2F2, bonded to F and C, and to N of the surface", "atoms_like_it_with_itself": 1, "bond_lengths_ang": {"F": [1.34], "C": [1.35], "surface N": [1.38]}, "height_over_the_clean_face's_outermost_heavy_atom_ang": 0.9, "binding_energy_eV": {"r²SCAN": 293.21, "HSE06": 293.37, "PBEsol": 293.15}, "shifts": [{"from": "free C4F6's C bonded to 2 F and C", "eV": {"r²SCAN": -2.89, "HSE06": -2.9, "PBEsol": -2.82}, "initial-state_part_in_r²SCAN_eV": -1.33, "final-state_part_in_r²SCAN_eV": -1.56}], "in_r²SCAN": {"bader_charge_without_and_with_the_hole_e": [0.87, -0.11], "species'_gain_of_bader_electrons_with_the_hole": 0.92, "correction_for_the_hole's_images_already_included_eV": 2.0}}, {"line": "C 1s", "atom": "C3", "which_is": "C in C2F2, bonded to C and F, and to Si of the surface", "atoms_like_it_with_itself": 1, "bond_lengths_ang": {"C": [1.35], "F": [1.35], "surface Si": [1.83]}, "height_over_the_clean_face's_outermost_heavy_atom_ang": 1.1, "binding_energy_eV": {"r²SCAN": 291.33, "HSE06": 291.43, "PBEsol": 291.44}, "shifts": [{"from": "free C4F6's C bonded to 2 C and F", "eV": {"r²SCAN": -2.83, "HSE06": -2.9, "PBEsol": -2.65}, "initial-state_part_in_r²SCAN_eV": -0.96, "final-state_part_in_r²SCAN_eV": -1.87}], "in_r²SCAN": {"bader_charge_without_and_with_the_hole_e": [0.12, -0.77], "species'_gain_of_bader_electrons_with_the_hole": 0.46, "correction_for_the_hole's_images_already_included_eV": 2.0}}, {"line": "C 1s", "atom": "C4", "which_is": "C in C2F3, bonded to 2 F and C, and to Si of the surface", "atoms_like_it_with_itself": 1, "bond_lengths_ang": {"F": [1.36, 1.37], "C": [1.53], "surface Si": [1.95]}, "height_over_the_clean_face's_outermost_heavy_atom_ang": 1.2, "doubt": "Its energy was slow to settle, probably as electrons drifted into a level that the hole pulls down. So every functional's value may include some or all of that transfer, and a measured line may be split, or lie higher. ", "binding_energy_eV": {"r²SCAN": 294.54, "HSE06": 294.84, "PBEsol": 294.48}, "shifts": [{"from": "free C4F6's C bonded to 2 F and C", "eV": {"r²SCAN": -1.55, "HSE06": -1.43, "PBEsol": -1.48}, "initial-state_part_in_r²SCAN_eV": -0.25, "final-state_part_in_r²SCAN_eV": -1.3}], "in_r²SCAN": {"bader_charge_without_and_with_the_hole_e": [0.73, 0.09], "species'_gain_of_bader_electrons_with_the_hole": 0.51, "correction_for_the_hole's_images_already_included_eV": 1.99}}, {"line": "F 1s", "atom": "F5", "which_is": "F in C2F2, bonded to C", "atoms_like_it_with_itself": 1, "bond_lengths_ang": {"C": [1.35]}, "height_over_the_clean_face's_outermost_heavy_atom_ang": 2.3, "binding_energy_eV": {"r²SCAN": 692.03, "HSE06": 692.0, "PBEsol": 692.11}, "shifts": [{"from": "free C4F6's F bonded to C (the mean of 2 such atoms, at 693.71 eV in r²SCAN)", "eV": {"r²SCAN": -1.69, "HSE06": -1.77, "PBEsol": -1.59}, "initial-state_part_in_r²SCAN_eV": -0.4, "final-state_part_in_r²SCAN_eV": -1.29}], "in_r²SCAN": {"bader_charge_without_and_with_the_hole_e": [-0.65, 0.07], "species'_gain_of_bader_electrons_with_the_hole": 0.36, "correction_for_the_hole's_images_already_included_eV": 2.14}}, {"line": "F 1s", "atom": "F6", "which_is": "F in C2F2, bonded to C", "atoms_like_it_with_itself": 1, "bond_lengths_ang": {"C": [1.34]}, "height_over_the_clean_face's_outermost_heavy_atom_ang": 1.9, "binding_energy_eV": {"r²SCAN": 692.42, "HSE06": 692.41, "PBEsol": 692.44}, "shifts": [{"from": "free C4F6's F bonded to C (the mean of 4 such atoms, at 694.78 eV in r²SCAN)", "eV": {"r²SCAN": -2.36, "HSE06": -2.42, "PBEsol": -2.31}, "initial-state_part_in_r²SCAN_eV": -0.81, "final-state_part_in_r²SCAN_eV": -1.55}], "in_r²SCAN": {"bader_charge_without_and_with_the_hole_e": [-0.66, 0.06], "species'_gain_of_bader_electrons_with_the_hole": 0.38, "correction_for_the_hole's_images_already_included_eV": 2.09}}, {"line": "C 1s", "atom": "C7", "which_is": "C in C2F3, bonded to F and C, and to N of the surface", "atoms_like_it_with_itself": 1, "bond_lengths_ang": {"F": [1.31], "C": [1.53], "surface N": [1.28]}, "height_over_the_clean_face's_outermost_heavy_atom_ang": 0.9, "binding_energy_eV": {"r²SCAN": null, "HSE06": null, "PBEsol": null}}, {"line": "F 1s", "atom": "F8", "which_is": "F in C2F3, bonded to C", "atoms_like_it_with_itself": 2, "bond_lengths_ang": {"C": [1.37]}, "height_over_the_clean_face's_outermost_heavy_atom_ang": 2.2, "doubt": "Its energy was slow to settle, probably as electrons drifted into a level that the hole pulls down. So every functional's value may include some or all of that transfer, and a measured line may be split, or lie higher. ", "binding_energy_eV": {"r²SCAN": 692.09, "HSE06": 692.17, "PBEsol": 692.12}, "shifts": [{"from": "free C4F6's F bonded to C (the mean of 4 such atoms, at 694.78 eV in r²SCAN)", "eV": {"r²SCAN": -2.68, "HSE06": -2.66, "PBEsol": -2.64}, "initial-state_part_in_r²SCAN_eV": -1.07, "final-state_part_in_r²SCAN_eV": -1.61}], "in_r²SCAN": {"bader_charge_without_and_with_the_hole_e": [-0.63, 0.06], "species'_gain_of_bader_electrons_with_the_hole": 0.41, "range_of_the_like_atoms'_initial-state_shifts_from_this_one_eV": [0.0, 0.05], "correction_for_the_hole's_images_already_included_eV": 2.11}}, {"line": "F 1s", "atom": "F9", "which_is": "F in C2F3, bonded to C", "atoms_like_it_with_itself": 1, "bond_lengths_ang": {"C": [1.31]}, "height_over_the_clean_face's_outermost_heavy_atom_ang": 2.0, "doubt": "Its energy was slow to settle, probably as electrons drifted into a level that the hole pulls down. So every functional's value may include some or all of that transfer, and a measured line may be split, or lie higher. ", "binding_energy_eV": {"r²SCAN": 693.57, "HSE06": 693.8, "PBEsol": 693.57}, "shifts": [{"from": "free C4F6's F bonded to C (the mean of 2 such atoms, at 693.71 eV in r²SCAN)", "eV": {"r²SCAN": -0.14, "HSE06": 0.03, "PBEsol": -0.13}, "initial-state_part_in_r²SCAN_eV": 1.83, "final-state_part_in_r²SCAN_eV": -1.97}], "in_r²SCAN": {"bader_charge_without_and_with_the_hole_e": [-0.64, 0.05], "species'_gain_of_bader_electrons_with_the_hole": 0.59, "correction_for_the_hole's_images_already_included_eV": 2.0}}, {"line": "Si 2p3/2", "atom": "Si10", "which_is": "surface Si bonded to 3 N, and to C of the species", "atoms_like_it_with_itself": 1, "bond_lengths_ang": {"N": [1.61, 1.77, 1.79], "species C": [1.95]}, "height_over_the_clean_face's_outermost_heavy_atom_ang": -0.2, "binding_energy_eV": {"r²SCAN": 106.26, "HSE06": 106.32, "PBEsol": 106.2}, "shifts": [{"from": "the substrate's own line", "eV": {"r²SCAN": -0.55, "HSE06": -0.5, "PBEsol": -0.52}, "initial-state_part_in_r²SCAN_eV": -0.59, "final-state_part_in_r²SCAN_eV": 0.04}], "in_r²SCAN": {"bader_charge_without_and_with_the_hole_e": [2.99, 2.74], "correction_for_the_hole's_images_already_included_eV": 1.87}}, {"line": "Si 2p3/2", "atom": "Si11", "which_is": "surface Si bonded to 3 N, and to C of the species", "atoms_like_it_with_itself": 1, "bond_lengths_ang": {"N": [1.71, 1.75, 1.88], "species C": [1.83]}, "height_over_the_clean_face's_outermost_heavy_atom_ang": -0.2, "binding_energy_eV": {"r²SCAN": 107.85, "HSE06": 107.96, "PBEsol": 107.71}, "shifts": [{"from": "the substrate's own line", "eV": {"r²SCAN": 1.04, "HSE06": 1.15, "PBEsol": 0.99}, "initial-state_part_in_r²SCAN_eV": 1.07, "final-state_part_in_r²SCAN_eV": -0.03}], "in_r²SCAN": {"bader_charge_without_and_with_the_hole_e": [2.98, 2.65], "correction_for_the_hole's_images_already_included_eV": 1.89}}, {"line": "N 1s", "atom": "N12", "which_is": "surface N bonded to 2 Si, and to C of the species", "atoms_like_it_with_itself": 1, "bond_lengths_ang": {"Si": [1.74, 1.75], "species C": [1.38]}, "height_over_the_clean_face's_outermost_heavy_atom_ang": -0.3, "binding_energy_eV": {"r²SCAN": 404.05, "HSE06": 404.07, "PBEsol": 404.16}, "shifts": [{"from": "the substrate's own line", "eV": {"r²SCAN": 1.41, "HSE06": 1.41, "PBEsol": 1.34}, "initial-state_part_in_r²SCAN_eV": 1.05, "final-state_part_in_r²SCAN_eV": 0.36}], "in_r²SCAN": {"bader_charge_without_and_with_the_hole_e": [-1.93, -1.53], "correction_for_the_hole's_images_already_included_eV": 1.9}}, {"line": "N 1s", "atom": "N13", "which_is": "surface N bonded to 2 Si, and to C of the species", "atoms_like_it_with_itself": 1, "bond_lengths_ang": {"Si": [1.87, 1.88], "species C": [1.28]}, "height_over_the_clean_face's_outermost_heavy_atom_ang": -0.2, "doubt": "Its energy was slow to settle, probably as electrons drifted into a level that the hole pulls down. So every functional's value may include some or all of that transfer, and a measured line may be split, or lie higher. ", "binding_energy_eV": {"r²SCAN": 405.36, "HSE06": 405.68, "PBEsol": 405.3}, "shifts": [{"from": "the substrate's own line", "eV": {"r²SCAN": 2.73, "HSE06": 3.03, "PBEsol": 2.49}, "initial-state_part_in_r²SCAN_eV": 2.9, "final-state_part_in_r²SCAN_eV": -0.17}], "in_r²SCAN": {"bader_charge_without_and_with_the_hole_e": [-1.8, -1.5], "correction_for_the_hole's_images_already_included_eV": 1.84}}, {"line": "Si 2p3/2", "atom": "Si14", "which_is": "surface Si bonded to 3 N, and to F of the species", "atoms_like_it_with_itself": 1, "bond_lengths_ang": {"N": [1.71, 1.74, 1.77], "species F": [1.57]}, "height_over_the_clean_face's_outermost_heavy_atom_ang": -0.2, "binding_energy_eV": {"r²SCAN": 107.87, "HSE06": 107.9, "PBEsol": 107.72}, "shifts": [{"from": "the substrate's own line", "eV": {"r²SCAN": 1.06, "HSE06": 1.09, "PBEsol": 1.0}, "initial-state_part_in_r²SCAN_eV": 0.72, "final-state_part_in_r²SCAN_eV": 0.34}], "in_r²SCAN": {"bader_charge_without_and_with_the_hole_e": [3.13, 3.16], "correction_for_the_hole's_images_already_included_eV": 1.88}}], "agreement_of_the_functionals": {"shifts_whose_sign_they_agree_on": 12, "shifts_whose_sign_they_disagree_on": 0, "other_shifts_within_0.1_eV_of_zero_in_one_or_more": 1, "their_mean_span": "0.16 eV, or 8% of the shifts' mean size"}, "clean_face's_top_atoms'_binding_energies_in_r²SCAN_eV": ["N bonded to 3 Si, 0.0 Å deep: 404.16", "Si bonded to 3 N, 0.5 Å deep: 107.24", "N bonded to 2 Si, 0.2 Å deep: 401.74", "Si bonded to 4 N, 1.6 Å deep: 106.64", "N bonded to 3 Si, 1.7 Å deep: 402.12", "N bonded to 3 Si, 1.7 Å deep: 402.98"], "structure": {"about": "In Å, with z along the outward normal. The atoms with lines are numbered, and the rest of the species and the slab's nearest atoms follow.", "cell_ang": [[13.158, 0.0, 0.0], [-6.579, 11.395, 0.0], [0.0, 0.0, 20.0]], "atoms": ["F1 0.00 0.00 0.00", "C2 2.09 2.04 -0.21", "C3 1.96 3.36 -0.01", "C4 -2.25 3.54 0.12", "F5 2.38 3.89 1.16", "F6 2.55 1.26 0.78", "C7 -0.99 4.35 -0.20", "F8 -1.78 2.63 1.05", "F9 -0.31 4.65 0.88", "Si10 -2.93 2.47 -1.36", "Si11 1.42 4.51 -1.34", "N12 1.81 1.36 -1.38", "N13 -0.46 4.61 -1.34", "Si14 0.82 -0.07 -1.33", "F -3.10 4.35 0.79", "N -2.31 0.99 -1.40", "N -0.07 -0.08 -2.80", "N 1.67 3.75 -2.84", "Si 2.40 2.15 -2.83", "N 1.93 6.17 -1.12", "N -2.54 3.38 -2.83", "N 1.91 -1.46 -1.16", "N -4.71 2.38 -1.12", "Si -1.53 4.74 -2.86", "Si 3.61 6.19 -1.58", "N -4.74 5.20 -1.36", "N 4.09 2.35 -2.76", "Si 1.06 -2.90 -1.59", "N 1.86 1.35 -4.27", "N -2.47 6.15 -2.73", "N 4.31 4.76 -1.37", "Si -1.83 0.16 -2.74", "Si -2.95 2.52 -4.28", "Si -5.51 3.82 -1.58", "N -0.51 4.72 -4.26", "Si 0.84 -0.07 -4.27", "Si 1.21 4.56 -4.30", "Si -5.52 0.94 -1.59", "Si 3.56 -1.48 -1.61"]}, "run_times": ["the ground state of a slab in VASP, in PBEsol and then r²SCAN and then HSE06, with its answer to a field (133 atoms): 1,537 s on 16 vCPUs (AMD EPYC).", "a core hole of a slab in VASP, in PBEsol and then r²SCAN and then HSE06, 14 runs (133 atoms): 707 to 1,596 s each on 16 vCPUs (AMD EPYC, Intel Xeon)."]}